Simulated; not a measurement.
{"formula": "MgSiP2", "space_group": "I-42d", "property": "quasiparticle band gap", "method": {"name": "G₀W₀ from r²SCAN, without phonons or spin–orbit coupling", "program": "dft", "known_error": "In our tests on 44 semiconductors without heavy atoms, none an oxide, G₀W₀ from r²SCAN missed the measured band gap by 0.15 eV on average, and was more often too wide."}, "notes": ["The DFT code gives the quasiparticle levels, and our own scripts extrapolate them in plane waves and k-points and interpolate them onto a denser mesh of k-points."], "structure": {"cell": {"a": 5.721, "c": 10.195}, "sites": [["Mg", "4a", 0, 0, 0], ["Si", "4b", 0, 0, 0.5], ["P", "8d", 0.2927, 0.25, 0.125]], "relaxed_in": "r²SCAN", "starting_structure": "a calculated one from the Open Quantum Materials Database"}, "values": {"band_gap_eV": 2.34, "gap_type": "direct", "valence_top_at": "Γ", "conduction_bottom_at": "Γ", "least_direct_gap_eV": 2.34, "numerical_error_eV": 0.08, "quasiparticle_weight_at_valence_top": 0.76, "quasiparticle_weight_at_conduction_bottom": 0.8, "gap_between_the_same_states_in_r²SCAN_eV": 1.62, "gap_between_the_same_states_with_bare_exchange_eV": 7.0}, "measured": ["The measured band gap is 2.34 eV, at an unstated temperature, from the optical transmission cut-off, on a single crystal, taken here to be of the form with space group I-42d (Chen et al., Advanced Science, 2022).", "A measured gap includes the effects of vibrations and of spin–orbit coupling, which usually narrow it, and an optical one is lower again by the exciton's binding. Where the gap is indirect, a value that isn't said to be direct or indirect may be the lowest direct gap.", "Measured: band gap 2.34 eV (chalcopyrite, UV-vis-NIR transmittance).", "Measured: band gap 2.03 eV (chalcopyrite, 298 K, pseudodirect, E perpendicular to c, photoconductivity).", "Measured: band gap 2.03 eV (chalcopyrite)."], "ground_state": {"method": "r²SCAN", "program": "dft", "energy_above_hull_meV_per_atom": 0, "band_gap_eV": 1.62, "magnetic_order": "none"}, "notes_on_the_results": {"notes": ["On 32 k-points, with the screening and the empty bands cut off at 100 eV, G₀W₀'s gap is an unconverged 2.10 eV. Extrapolating the mesh, from 16 and 32 points, changes that by +0.06 eV. Extrapolating the basis, by runs with harder PAW files and cutoffs of up to 260 eV on a coarser mesh, and by a remainder that is fitted to higher cutoffs in small cells, changes it by +0.18 eV. The numerical error is about ±0.08 eV, mostly from the k-mesh."]}, "run_times": {"this_property": ["G₀W₀@r²SCAN quasiparticle energies with their ground state, 6 runs (8 atoms): from 19 s (4 k-points, 403 bands, 100 eV screening cutoff) to 6.6 min (4 k-points, 1,612 bands, 260 eV screening cutoff) on 4 vCPUs (Intel Xeon), summing to 12 min.", "r²SCAN single point with band energies (8 atoms, 75 k-points, bands at 6 k-points): 7 s on 4 vCPUs (Intel Xeon).", "Together these used 49 vCPU-minutes."]}}